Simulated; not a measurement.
{"formula": "AgInTe2", "space_group": "P-4m2", "property": "quasiparticle band gap", "method": {"name": "G₀W₀ from HSE06, without phonons or spin–orbit coupling, but for the values that name the coupling", "program": "dft", "known_error": "In our tests on six crystals whose gaps in r²SCAN are too narrow to start from, G₀W₀ from HSE06 without spin–orbit coupling was 0.1 to 0.5 eV wider than the measured gap."}, "notes": ["For the gap with spin–orbit coupling, each band edge is moved as the coupling moves it in r²SCAN.", "The DFT code gives the quasiparticle levels, and our own scripts extrapolate them in plane waves and k-points and interpolate them onto a denser mesh of k-points.", "The remaining notes are on the crystal's structure and ground state.", "The ground state's two gaps alone don't show whether spin–orbit coupling has inverted the bands."], "structure": {"cell": {"a": 4.518, "c": 6.544}, "sites": [["Ag", "1a", 0, 0, 0], ["In", "1c", 0.5, 0.5, 0.5], ["Te", "2g", 0, 0.5, 0.2431]], "relaxed_in": "r²SCAN+rVV10", "starting_structure": "a calculated one from the Alexandria database"}, "values": {"band_gap_eV": 0.95, "gap_type": "direct", "valence_top_at": "Γ", "conduction_bottom_at": "Γ", "least_direct_gap_eV": 0.95, "numerical_error_eV": 0.07, "quasiparticle_weight_at_valence_top": 0.76, "quasiparticle_weight_at_conduction_bottom": 0.78, "gap_between_the_same_states_in_HSE06_eV": 0.69, "gap_between_the_same_states_with_bare_exchange_eV": 5.5, "band_gap_with_spin_orbit_eV": 0.76, "least_direct_gap_with_spin_orbit_eV": 0.76}, "measured": ["Measured on AgInTe2 (I-42d): band gap 0.99 eV (300 K, indirect, absorption).", "Measured on AgInTe2 (chalcopyrite, I-42d): band gap 0.95 eV (thermal gap at 0 K).", "Measured on AgInTe2 (I-42d): band gap 1.0 eV.", "Measured on AgInTe2 (I-42d): smallest direct gap 1.12 eV (300 K, absorption)."], "ground_state": {"method": "r²SCAN+rVV10", "program": "dft", "energy_above_hull_meV_per_atom": 10, "band_gap_eV": 0.26, "band_gap_with_spin_orbit_eV": 0.07, "magnetic_order": "none"}, "notes_on_the_results": {"notes": ["On 128 k-points, with the screening and the empty bands cut off at 100 eV, G₀W₀'s gap is an unconverged 0.79 eV. Extrapolating the mesh, from 64 and 128 points, changes that by +0.06 eV. Extrapolating the basis, by runs with harder PAW files and cutoffs of up to 400 eV on a coarser mesh, and by a remainder that is fitted to higher cutoffs in small cells, changes it by +0.10 eV. The numerical error is about ±0.07 eV, mostly from the basis.", "With the coupling, r²SCAN's least direct gap is 0.10 eV. Its bands are taken not to be inverted, since the states on the gap's two sides don't exchange their weights on the elements.", "The remaining notes are on the crystal's structure and ground state.", "The crystal lies 10 meV per atom above another structure of this formula, a measured one (COD 1509412) in space group I-42d."]}, "run_times": {"this_property": ["G₀W₀@HSE06 quasiparticle energies with their ground state, 2 runs (4 atoms, 335 bands, 100 eV screening cutoff): 11 s (4 k-points) and 83 s (64 k-points) on 4 vCPUs (AMD EPYC).", "G₀W₀@HSE06 quasiparticle energies with their ground state, 4 runs (4 atoms): from 12 s (4 k-points, 679 bands, 165 eV screening cutoff) to 52 s (4 k-points, 2,463 bands, 400 eV screening cutoff) on 16 vCPUs (AMD EPYC), summing to 2.2 min.", "r²SCAN+rVV10 single point with band energies, 2 runs (4 atoms, 245 k-points): 7 s (bands at 1 k-point) and 8 s (bands at 21 k-points) on 4 vCPUs (AMD EPYC).", "r²SCAN single point, 2 runs (4 atoms): 6 s (64 k-points) and 8 s (256 k-points) on 4 vCPUs (AMD EPYC).", "r²SCAN single point with band energies, 3 runs (4 atoms, 245 k-points): from 7 s (bands at 13 k-points) to 16 s (bands at 108 k-points) on 4 vCPUs (Intel Xeon), summing to 31 s.", "r²SCAN+SOC single point with band energies (4 atoms, 100 k-points, with a search for the band edges over many further k-points): 6 s on 16 vCPUs (AMD EPYC).", "r²SCAN+SOC single point with band energies (4 atoms, 100 k-points, bands at 8 k-points): 14 s on 4 vCPUs (AMD EPYC).", "r²SCAN single point with band energies, 2 runs (4 atoms): 7 s (245 k-points, bands at 1 k-point) and 8 s (100 k-points, bands at 8 k-points) on 4 vCPUs (AMD EPYC).", "Together these used 49 vCPU-minutes."]}}